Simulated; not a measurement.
{"formula": "Na5MnO4", "space_group": "Pmn2_1", "property": "altermagnetism and spin splitting", "method": {"name": "r²SCAN+U (U = 1.7 eV on Mn)", "program": "dft", "known_error": "Its classing of a given order agreed with a second analysis for all 137 antiferromagnets in our tests, so it is as sure as the calculated order and structure."}, "notes": ["In the calculated order, spins are opposed in all of the Mn–Mn pairs at 5.25 Å and in none at 5.78 Å. The real crystal's pattern can be another.", "The remaining notes are on the crystal's structure and ground state.", "In our tests on oxides, the gap in r²SCAN with a U missed measured ones by 0.5 eV on average, and was about as often too wide as too narrow.", "r²SCAN+U can choose the wrong magnetic order, or give one to a crystal that really has none."], "values": {"is_altermagnet": false, "largest_spin_moment_within_a_sphere_μB": 3.18, "best_other_order_less_best_altermagnet_meV_per_magnetic_atom": -1.9}, "structure": {"cell": {"a": 7.74, "b": 5.981, "c": 5.775}, "sites": [["Na", "2a", 0, 0.1779, 0], ["Na", "4b", 0.1781, 0.5715, 0.3024], ["Na", "4b", 0.1988, 0.1063, 0.4922], ["Mn", "2a", 0, 0.6728, 0.7441], ["O", "2a", 0, 0.3744, 0.6226], ["O", "2a", 0, 0.7865, 0.0504], ["O", "4b", 0.2253, 0.7567, 0.6446]], "relaxed_in": "r²SCAN+U (U = 1.7 eV on Mn)", "starting_structure": "a calculated one from the Materials Project"}, "ground_state": {"method": "r²SCAN+U", "program": "dft", "energy_above_hull_meV_per_atom": 21, "magnetic_order": "antiferromagnetic"}, "notes_on_the_results": {"notes": ["It isn't an altermagnet, since a translation takes one spin's atoms to the other's, which makes the two spins' bands the same at every k-point. Of the orders that were searched, the best altermagnet lies 1.9 meV per Mn higher. That compares the best order of each sort on the structure and k-points of the search's rougher runs, and so leaves out what each gains by relaxing."]}}